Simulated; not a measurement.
{"formula": "Na3SiSe4", "space_group": "P2_1/c", "property": "point defect", "of": {"defect": "As on Se's site", "site": ["Se", "4e", 0.4791, 0.1512, 0.2202]}, "method": {"name": "HSE06 supercell at one k-point, with the atoms held where r²SCAN+rVV10 left them after a search in PBEsol, and corrected for its size", "program": "VASP 6.6.1, with our DFT code for the band gap and the permittivities, and pydefect 0.10.1 for the correction"}, "notes": ["Only the nearest neighbours are listed, so longer bonds may be left out.", "The remaining notes are on the crystal's structure and ground state.", "The gap in r²SCAN+rVV10 is typically 20 to 30% too narrow, by our tests."], "caution": "Some of these results are doubtful; see the notes after them.", "values": {"host_band_gap_eV": 2.73, "stable_charges": [1, 0, -1], "transition_levels": [{"charges": "+1/0", "above_valence_band_eV": 0.61, "below_conduction_band_eV": 2.12}, {"charges": "0/-1", "above_valence_band_eV": 1.57, "below_conduction_band_eV": 1.17}]}, "structure": {"cell": {"a": 7.256, "b": 16.859, "c": 13.624, "beta": 98.96}, "sites": [["Na", "4e", 0.0137, 0.202, 0.2848], ["Na", "4e", 0.0537, 0.5505, 0.7185], ["Na", "4e", 0.2468, 0.0659, 0.5004], ["Na", "4e", 0.2972, 0.6703, 0.9913], ["Na", "4e", 0.4278, 0.6118, 0.4788], ["Na", "4e", 0.4272, 0.1727, 0.7675], ["Si", "4e", 0.1128, 0.2243, 0.0277], ["Si", "4e", 0.3923, 0.5265, 0.231], ["Se", "4e", 0.058, 0.1812, 0.6365], ["Se", "4e", 0.1403, 0.6808, 0.5753], ["Se", "4e", 0.139, 0.5662, 0.1266], ["Se", "4e", 0.1975, 0.1077, 0.1177], ["Se", "4e", 0.3233, 0.0323, 0.8674], ["Se", "4e", 0.3362, 0.2341, 0.4431], ["Se", "4e", 0.4072, 0.5431, 0.8469], ["Se", "4e", 0.4791, 0.1512, 0.2202]], "relaxed_in": "r²SCAN+rVV10", "starting_structure": "a calculated one from the Materials Project"}, "ground_state": {"method": "r²SCAN+rVV10", "program": "our DFT code", "energy_above_hull_meV_per_atom": 1, "magnetic_order": "none"}, "notes_on_the_results": {"notes": ["Charges from +1 to −1 were calculated, in a supercell of 128 atoms whose images lie 14.4 Å apart. There, at one mean-value k-point, away from Γ, VASP relaxed eleven defect structures with PBEsol, and then, with r²SCAN+rVV10, the best at each charge that the defect held. A relaxation stops, often at its first step in the second functional, once it is predicted to gain under 4 meV more in the first or 8 meV in the second, and that gain is counted. One that runs out of steps may have up to 50 meV left. The size correction (after Kumagai and Oba) uses a static permittivity of 8.1 to 8.5 by axis. Of three sites it is on the one that is lowest at a charge of −1, by 0.87 and 1.30 eV in PBEsol. Its other charges were started only there, and on another site its levels may differ. Of the eight sites that Se has, only three were calculated.", "VASP then ran HSE06 on three of the defect's structures and on the perfect cell, with the atoms held. Those are the states that were stable in r²SCAN or might become so, and the hybrid hasn't tested any other charge. The valence-band top is the perfect cell's highest level, moved by r²SCAN's step from its k-point to the true top, and the gap of 2.7 eV is HSE06's by our DFT code.", "As the Fermi level rises through the gap, the defect's charge goes from +1 to 0, then −1. (+1/0) lies 0.61 eV above the valence-band top and 2.12 eV below the conduction-band bottom. (0/−1) lies 1.57 eV above the valence-band top and 1.17 eV below the conduction-band bottom.", "Counting from the valence-band top, the study from r²SCAN+rVV10's energies, in the same gap, has (+1/0) at 0.57 eV; (0/−1) at 1.54 eV.", "At a charge of −1, it has 1 Si at 2.31 Å and 1 Se at 2.47 Å, where Se had 1 Si at 2.35 Å and 1 Se at 2.40 Å. At a charge of 0, with one unpaired electron and 66% of the atoms' spin on one As, it has 1 Si at 2.37 Å and 1 Se at 2.37 Å, where Se had 1 Si at 2.35 Å and 1 Se at 2.40 Å. At a charge of +1, it has 2 Se at 2.35 to 2.68 Å and 1 Si at 2.43 Å, where Se had 1 Si at 2.35 Å and 1 Se at 2.40 Å, and lies 0.5 Å off the site.", "In the study in r²SCAN, the last electron at a charge of −1 is bound hardly more deeply, if at all, than one that traps itself in the perfect crystal, which gains 1.06 eV with its self-interaction avoided. So it may belong or pass to the host, and that charge may not be stable. HSE06 often makes so wide a gap too narrow, by a few tenths of an eV or, in the widest, by over 2 eV, so levels may lie further from one edge or both than is given, and one just inside the true gap may be missed."], "on_the_method": {"known_error": "Only two deep acceptors' levels were checked, which were 0.06 and 0.13 eV deeper than measured."}}, "run_times": {"this_property": ["Our DFT code, r²SCAN single point, 2 runs (64 atoms): 12 s (8 k-points) and 80 s (36 k-points) on 16 vCPUs.", "Our DFT code, r²SCAN single point with band energies, 3 runs (64 atoms): from 56 s (16 k-points, bands at 4 k-points) to 1.8 min (8 k-points, bands at 34 k-points) on 16 vCPUs (Intel Xeon), summing to 4.2 min.", "Our DFT code, HSE06 single point with band energies (64 atoms, 3 k-points, bands at 2 k-points): 11 min on 32 vCPUs (Intel Xeon).", "Our DFT code, r²SCAN DFPT Γ-point phonons, permittivity and Born charges with their ground state (64 atoms, 12 k-points, further k-points of its own for the field's response): 11 min on 16 vCPUs (AMD EPYC).", "pydefect, finite-size charge corrections, 12 runs: 2 to 4 s each on 4 vCPUs, summing to 30 s.", "Its runs, timed or not, include those on the perfect crystal, and the semilocal search for the defect's structures."]}}